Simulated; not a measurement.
{"formula": "YWN3", "space_group": "P2_1/m", "property": "point defect", "of": {"defect": "Mn on W's site"}, "method": {"name": "HSE06 supercell at one k-point, with the atoms held where r²SCAN left them after a search in PBEsol, and corrected for its size", "program": "VASP 6.6.1, with our DFT code for the band gap and the permittivities, and pydefect 0.10.1 for the correction", "known_error": "Twelve levels of V to Ni in five semiconductors, none an oxide or halide, lay 0.2 eV too near the valence band on average and up to 0.75."}, "notes": ["Charges from +1 to −3 were calculated, in a supercell of 80 atoms whose images lie 10.9 Å apart. There, at one mean-value k-point, away from Γ, VASP relaxed 28 defect structures with PBEsol, and then, with r²SCAN, the best at each charge that the defect held. A relaxation stops, often at its first step in the second functional, once it is predicted to gain under 4 meV more in the first or 8 meV in the second, and that gain is counted. One that runs out of steps may have up to 50 meV left. The size correction (after Kumagai and Oba) uses a static permittivity of 13 to 24 by axis.", "VASP then ran HSE06 on six of the defect's structures and on the perfect cell, with the atoms held. Those are the states that were stable in r²SCAN or might become so, with any other spin that lay lowest in PBEsol but that neither of the two could hold, and the hybrid hasn't tested any other charge. The valence-band top is the perfect cell's highest level, moved by r²SCAN's step from its k-point to the true top, and the gap of 2.4 eV is HSE06's by our DFT code. These values leave out spin–orbit coupling, which hardly changes the ground state's gap.", "Only the nearest neighbours are listed, so longer bonds may be left out.", "The remaining notes are on the crystal's structure and ground state.", "The gap in r²SCAN is typically 20 to 30% too narrow, by our tests."], "caution": "Some of these results are doubtful; see the notes after them.", "structure": {"cell": {"a": 5.714, "b": 3.633, "c": 7.924, "beta": 108.28}, "sites": [["Y", "2e", 0.2015, 0.25, 0.3998], ["W", "2e", 0.3847, 0.25, 0.8197], ["N", "2e", 0.0728, 0.25, 0.6539], ["N", "2e", 0.5612, 0.25, 0.6637], ["N", "2e", 0.6324, 0.25, 0.0904]], "relaxed_in": "r²SCAN", "starting_structure": "a calculated one from the Materials Project"}, "values": {"host_band_gap_eV": 2.39, "stable_charges": [1, 0, -1, -2, -3], "transition_levels": [{"charges": "+1/0", "above_valence_band_eV": 0.03, "below_conduction_band_eV": 2.36}, {"charges": "0/-1", "above_valence_band_eV": 0.76, "below_conduction_band_eV": 1.62}, {"charges": "-1/-2", "above_valence_band_eV": 1.31, "below_conduction_band_eV": 1.07}, {"charges": "-2/-3", "above_valence_band_eV": 2.16, "below_conduction_band_eV": 0.23}]}, "ground_state": {"method": "r²SCAN", "program": "our DFT code", "energy_above_hull_meV_per_atom": 36, "magnetic_order": "none"}, "notes_on_the_results": {"notes": ["As the Fermi level rises through the gap, the defect's charge goes from +1 to 0, then −1, then −2, then −3. (+1/0) lies 0.03 eV above the valence-band top and 2.36 eV below the conduction-band bottom. (0/−1) lies 0.76 eV above the valence-band top and 1.62 eV below the conduction-band bottom. (−1/−2) lies 1.31 eV above the valence-band top and 1.07 eV below the conduction-band bottom. (−2/−3) lies 2.16 eV above the valence-band top and 0.23 eV below the conduction-band bottom.", "Counting from the valence-band top, the study from r²SCAN's energies, in the same gap, has (+1/0) at 0.48 eV; (0/−1) at 1.11 eV; (−1/−2) at 1.63 eV.", "At a charge of +1, it has 5 N at 1.66 to 2.06 Å, where W had 5 N at 1.82 to 2.17 Å. At a charge of 0, with one unpaired electron and 70% of the atoms' spin on one Mn, it has 5 N at 1.65 to 1.99 Å, where W had 5 N at 1.82 to 2.17 Å. At a charge of −1, with two unpaired electrons and 80% of the atoms' spin on one Mn, it has 5 N at 1.75 to 1.96 Å, where W had 5 N at 1.82 to 2.17 Å. At a charge of −2, with three unpaired electrons and 88% of the atoms' spin on one Mn, it has 5 N at 1.85 to 2.07 Å, where W had 5 N at 1.82 to 2.17 Å. At a charge of −3, with four unpaired electrons and 90% of the atoms' spin on one Mn, it has 5 N at 1.89 to 2.08 Å, where W had 5 N at 1.82 to 2.17 Å.", "At a charge of +1, HSE06 leaves a force of 1.1 eV/Å, net of any in the perfect cell, on an atom, so that state might gain up to some tenths of an eV by relaxing.", "Where Mn has a partly filled d or f shell, its levels are less sure, since its structures and spins come from semilocal functionals, and a hybrid too can misplace such a shell. That near the conduction-band bottom, and at so high a charge, (−2/−3) may not lie in the gap at all, given the error of the correction for the cell's size.", "In r²SCAN another spin lay about as low at a charge of +1. The hybrid may not have been run with that spin, so such a charge may be more stable than it seems here.", "The level (+1/0) lies so near the valence-band top that the charge +1 may not be stable.", "The remaining notes are on the crystal's structure and ground state.", "The crystal lies 36 meV per atom above another structure of this formula, one from our own calculations in space group Pnma."]}, "run_times": {"this_property": ["Our DFT code, r²SCAN single point (10 atoms, 60 k-points): 7 s on 4 vCPUs (AMD EPYC).", "Our DFT code, HSE06 single point with band energies (10 atoms, 60 k-points, bands at 1 k-point): 62 s on 16 vCPUs (AMD EPYC).", "Our DFT code, r²SCAN single point with band energies (10 atoms, 120 k-points, bands at 4 k-points): 9 s on 4 vCPUs (AMD EPYC).", "Our DFT code, r²SCAN DFPT Γ-point phonons, permittivity and Born charges with their ground state (10 atoms, 96 k-points, further k-points of its own for the field's response): 36 s on 16 vCPUs (AMD EPYC).", "pydefect, finite-size charge corrections, 36 runs: 2 to 5 s each on 4 vCPUs, summing to 1.7 min.", "Its runs, timed or not, include those on the perfect crystal, and the semilocal search for the defect's structures."]}}